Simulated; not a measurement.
{"formula": "C4H5N3", "space_group": "C2/c", "property": "relaxed structure and formation energy", "method": {"name": "r²SCAN+rVV10", "program": "dft", "known_error": "On molecular and organic crystals with hydrogen in our tests, none with a Hubbard U, it put 14 formation energies 0.1 eV per atom below their measured enthalpies, and made volumes 5% too small, on average. Its competing phases and elements may have used any of our builds. Put on one zero, their energies agreed within 0.13 meV per atom in nine of ten, but about one magnetic run in fifty ended in another state."}, "notes": ["The hull is built from a list of measured and predicted phases of these elements, in the same method. Most of those were relaxed by a learned potential and then loosely by DFT, which in a few left the potential's cell as it was.", "The formation energy leaves out zero-point energy, which matters with so much hydrogen, and in our tests those of compounds rich in N–H bonds lay 0.06 to 0.19 eV per atom below their measured enthalpies.", "The cohesive energy is relative to free atoms, and not to free molecules.", "An organic compound can lie far above the hull and still keep, since its bonds change only over high barriers.", "A label such as C1 counts that element's sites, in the structure's order.", "The formation energy is relative to graphite, H₂ molecules and N₂ molecules.", "In a crystal of molecules, the gap in r²SCAN+rVV10 was typically 35 to 45% narrower than by G₀W₀ in our tests."], "caution": "Some of these results are doubtful; see the notes after them.", "structure": {"cell": {"a": 7.455, "b": 10.02, "c": 6.499, "beta": 119.75}, "sites": [["C", "4e", 0, 0.0989, 0.25], ["C", "4e", 0, 0.3688, 0.25], ["C", "8f", 0.1382, 0.2928, 0.2089], ["H", "4e", 0, -0.0093, 0.25], ["H", "8f", 0.1162, 0.4455, 0.7461], ["H", "8f", 0.2503, 0.3422, 0.1739], ["N", "4e", 0, 0.503, 0.25], ["N", "8f", 0.1383, 0.1602, 0.2098]], "relaxed_in": "r²SCAN+rVV10", "before_relaxation": {"source": "a measured one from the Crystallography Open Database", "space_group": "C2/c", "cell": {"a": 7.598, "b": 10.123, "c": 6.811, "beta": 118.6}, "sites": [["C", "4e", 0, 0.0994, 0.25], ["C", "4e", 0, 0.3648, 0.25], ["C", "8f", 0.1348, 0.2901, 0.2104], ["H", "4e", 0, 0.0076, 0.25], ["H", "8f", 0.101, 0.461, 0.745], ["H", "8f", 0.2278, 0.3344, 0.1824], ["N", "4e", 0, 0.4984, 0.25], ["N", "8f", 0.1361, 0.1591, 0.2109]]}}, "values": {"formation_energy_eV_per_atom": -0.039, "energy_above_hull_meV_per_atom": 179, "cohesive_energy_eV_per_atom": 4.78, "band_gap_eV": 2.88, "gap_is_direct": false, "least_direct_gap_eV": 2.99, "density_g_per_cm3": 1.5, "volume_Å3_per_atom": 8.78, "magnetic_order": "none", "dimensions_of_bonding": 0, "is_polar": false, "nearest_neighbours_Å": {"H–N": 1.02, "C–H": 1.08, "C–N": 1.33}, "neighbours": {"C1": "1 H at 1.08 Å and 2 N at 1.33 Å (N–C–N 125°)", "C2": "1 N at 1.34 Å and 2 C at 1.41 Å", "C3": "1 H at 1.09 Å, 1 N at 1.33 Å and 1 C at 1.41 Å (N–C–C 123°)", "H1 and H3": "1 C at 1.08 to 1.09 Å", "H2": "1 N at 1.02 Å, facing 1 N at 2.01 Å (N–H···N 171°)", "N1": "2 H at 1.02 Å (119° apart) and 1 C at 1.34 Å", "N2": "2 C at 1.33 Å (118° apart)"}, "lowest_mixture_of_other_formulas": [{"formula": "C3H6N6", "space_group": "P2_1/c", "share_of_atoms": 0.417, "formation_energy_eV_per_atom": -0.23}, {"formula": "NH3", "space_group": "P2_13", "share_of_atoms": 0.333, "formation_energy_eV_per_atom": -0.365, "structure_is_from": "the Materials Project"}, {"formula": "C", "share_of_atoms": 0.25}], "energy_above_that_mixture_meV_per_atom": 179}, "measured": ["Measured at 298 K: a = 7.598 Å, b = 10.123 Å, c = 6.811 Å and β = 118.60° (Schlueter et al., Acta Crystallographica E, 2005; COD 2207775). The relaxed volume is 8.4% smaller. In the measured cell, the relaxed fractional coordinates put every atom but H within 0.05 Å of its measured place, and every H within 0.22 Å. A measured place of H is often rough, above all where it was found with X-rays, which hardly see H and put it too near the atom that it is bonded to.", "Measured: volume 9.58 Å³/atom (298 K, diffraction)."], "notes_on_the_results": {"notes": ["DFT reaches this structure both by itself and after a learned potential has taken the relaxation's first steps. No distortion of lower symmetry was looked for, except any that an order of spins or orbitals brings, so the crystal may be unstable against one.", "Its volume ends 8% smaller than in the measured structure from which it began. The calculation leaves out thermal and zero-point expansion.", "The strongest bonds, judged by their lengths, form separate C₄H₅N₃ groups, and the shortest contact between those is H–N at 2.01 Å. Between atoms other than H it is N–N at 3.02 Å.", "Learned potentials relaxed some other structures of this formula and put them higher, and DFT didn't calculate them, so one may still be lower.", "No moments survive from a start with parallel spins.", "The band gap is indirect, from a point near k = (0, 0.66, 0) to a point near k = (0.27, 0, −0.38). The least direct gap lies at Γ. Here k is in the reciprocal axes of the conventional cell."]}, "run_times": {"relaxation_and_ground_state": ["The learned potential PET-MAD, first guess at the structure, which DFT may not use (24 atoms): 15 s on 4 vCPUs (AMD EPYC).", "r²SCAN+rVV10 single point, 2 runs (24 atoms, spin-polarised): 6 s (36 k-points) and 6 s (45 k-points) on 16 vCPUs (AMD EPYC).", "r²SCAN+rVV10 relaxation, 5 runs (24 atoms): from 6 s (45 k-points, 2 steps) to 24 s (36 k-points, 13 steps) on 16 vCPUs (AMD EPYC), summing to 65 s.", "r²SCAN+rVV10 single point with band energies, 3 runs (24 atoms, 45 k-points): from 5 s (bands at 25 k-points) to 8 s (bands at 99 k-points) on 16 vCPUs (AMD EPYC), summing to 19 s.", "Together these used 27 vCPU-minutes."]}}